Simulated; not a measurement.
{"formula": "SrLa3Ni", "space_group": "Pm-3m", "property": "magnetic ground state among collinear orders", "method": {"name": "r²SCAN", "program": "dft", "known_error": "On metals of V to Ni other than oxides and halides in our tests, it told rightly whether a magnet has a net moment or is an antiferromagnet in 82 of 96, made strong magnets' net moments 14% too large on average, and gave moments to 13 of 22 that have no magnetic order. Its competing phases and elements may have used any of our builds. Put on one zero, their energies agreed within 0.13 meV per atom in nine of ten, but about one magnetic run in fifty ended in another state."}, "notes": ["The moments are spins alone, and a site's is that within a sphere whose radius is about 0.4 of its atom's shortest bond.", "The polarisation is averaged over about 0.1 eV.", "Moments that are too large can reverse the polarisation's sign, as they do in iron.", "In our tests r²SCAN made most magnetic metals' net moments too large, a few by over half. A weak moment can be several times too large, and even a large one may not be real."], "caution": "Some of these results are doubtful; see the notes after them.", "structure": {"cell": {"a": 5.719}, "sites": [["Sr", "1a", 0, 0, 0], ["La", "3c", 0, 0.5, 0.5], ["Ni", "1b", 0.5, 0.5, 0.5]], "relaxed_in": "r²SCAN", "starting_structure": "a calculated one from the Alexandria database"}, "values": {"magnetic_order": "ferromagnetic", "kind_of_order_is_decided_in_this_method": false, "net_moment_μB_per_formula_unit": 0.58, "magnetisation_T": 0.036, "site_moments_μB": {"Sr": 0.1, "La": 0.03, "Ni": 0.13}, "spin_polarisation_at_fermi_level_percent": 14, "list_of_orders": [{"order": "parallel spins", "energy_meV_per_magnetic_atom": -39}, {"order": "no moments", "energy_meV_per_magnetic_atom": 0}]}, "ground_state": {"method": "r²SCAN", "program": "dft", "energy_above_hull_meV_per_atom": 139}, "notes_on_the_results": {"notes": ["A rougher run with slight opposed spins ended close enough in energy to parallel spins that those may not be the lowest, so the kind of order isn't decided.", "By their coarse meshes of k-points, the list's energies can be several meV off.", "This is the lowest state found from seven collinear starts. The list's distances and energies, per Ni, are from rougher runs with fewer k-points, on the structure relaxed from parallel spins. With the two compared states relaxed and with the full k-points, the best other state lies 46 meV per Ni higher. Most of the moment lies outside the spheres of the atoms that count as magnetic, so these energies aren't couplings between those atoms' spins. One rougher run, whose opposed spins are slight within the atomic spheres, ended 14.2 meV per Ni above parallel spins, and isn't counted among the other states. So parallel spins may lead by less or not at all."]}}